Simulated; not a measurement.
{"material": "amorphous Zr₃₉Hf₃₁La₃₀ oxide", "family": "amorphous high-κ oxides", "design": {"base": "Zr", "second": "La", "second_percent": 30, "third": "Hf", "third_percent": 31, "fourth": null, "fourth_percent": 0, "nitrogen": 0}, "nominal_atomic_percent": {"Hf": 10.88, "La": 10.53, "O": 64.91, "Zr": 13.68}, "method": "One cell of this glass, which learned potentials quenched from the melt and DFT then relaxed. One cell's values scatter about the glass's. Springs kept the hot anions from pairing. So fast a quench leaves more disorder than a real glass has, and the composition may really crystallise or unmix. VASP then calculated the cells in r²SCAN+rVV10 at one k-point, without spin. A cell counts as relaxed if no force is over 0.15 eV/Å. A learned potential proposes how the ions follow a strain or a field, and directions in which it slides are pinned. That can leave one cell's modulus a fifth too high. The moduli are Voigt's averages, an upper bound. Neighbours are counted within 1.32 times the cation's usual distance to its three nearest anions, and their means are over the cations. The mean bond length averages each kind of bond's median. The formation energy is from the elements' crystals and molecules, whose runs had their own cutoff and k-meshes, with no correction. The electrons' responses are plain r²SCAN's. The spectrum is of independent electrons on a finer mesh, with the empty bands raised by HSE06's shift. Tauc's line is fitted where α is 30,000 to 200,000 per cm, and no gap is given where it ends well below the cells' lowest transitions. The index is at 633 nm, from ε∞ in a finite field, with that spectrum's dispersion.", "check_against_measurements": {"summary": "Against measurements on dense films and bulk glasses of oxides and oxynitrides, this method's mean error, and its root-mean-square error in a change, were: density 1% low and 5% (45 cases); Young's modulus 18% low and 21% (29 cases); index 1% high and 3% (34 cases); dielectric constant κ 3% low and 37% (76 cases); Tauc gap 13% low and 23% (31 cases, and 1 with no value). Over amorphous materials of all sorts, they were 1% high and 2% for 50 bond lengths, and 1% high and 13% for 53 coordination numbers. No formation energy or thermal conductivity was compared.", "properties": {"density": {"bar": "met", "least_change_taken_as_resolved": "12%"}, "Young's modulus": {"bar": "missed, with an error in a change of 21% (23% among films), against a bar of 11% and 64% for predicting no change", "least_change_taken_as_resolved": "26%"}, "refractive index": {"bar": "missed, with an error in a change of 4.1% among films, against a bar of 3.5% and 19% for predicting no change", "least_change_taken_as_resolved": "7%"}, "dielectric constant κ": {"bar": "missed, with an error in a change of 37% (45% among films), against a bar of 15% and 90% for predicting no change", "least_change_taken_as_resolved": "57%"}, "Tauc gap": {"bar": "missed, with an error in a change of 23%, against a bar of 9% and 39% for predicting no change", "least_change_taken_as_resolved": "26%"}, "mean bond length": {"bar": "missed, with an error in a change of 2.7% among films, against a bar of 2% and 22% for predicting no change", "least_change_taken_as_resolved": "4%"}, "mean coordination number": {"bar": "missed, with an error in a change of 13% (15% among films), against a bar of 10% and 69% for predicting no change", "least_change_taken_as_resolved": "17%"}}}, "known_limit": "In the comparison with measurements, five of nine films with much La or Zr had a calculated κ of 1.6 to 1.8 times the measured one, though two of LaLuO₃ had a third too little. So a rise in κ that comes from adding either may not be real.", "atoms_in_the_cell": {"Hf": 11, "La": 10, "O": 65, "Zr": 14}, "density_g_per_cm3": 7.278, "youngs_modulus_gpa": 138.286, "mean_coordination": 7.086, "mean_bond_length_angstrom": 2.26, "formation_energy_ev_per_atom": -3.759, "static_dielectric_constant": 25.534, "refractive_index": 2.167, "tauc_gap_ev": 5.168, "bulk_modulus_gpa": 125.048, "shear_modulus_gpa": 52.553, "electronic_dielectric_constant": 4.55, "hse06_gap_between_levels_at_gamma_ev": 5.138, "failures": [], "structure_from_the_learned_potential": {"cubic_cell_side_angstrom": 10.933, "positions_angstrom": {"Hf": [[0.337, 6.507, 5.185], [3.447, 6.057, 7.816], [2.957, 3.532, 4.878], [7.555, 1.543, 1.583], [4.13, 9.011, 9.021], [0.694, 1.572, 1.942], [9.381, 9.157, 7.477], [1.877, 4.637, 2.02], [7.585, 6.652, 8.526], [5.781, 4.376, 2.576], [0.408, 1.356, 6.645]], "La": [[6.165, 4.546, 6.18], [8.939, 4.912, 0.66], [6.108, 3.371, 9.776], [9.77, 1.74, 9.746], [5.76, 9.452, 2.287], [3.922, 1.256, 7.684], [9.562, 3.569, 4.145], [9.402, 8.596, 0.544], [9.431, 10.533, 4.005], [3.692, 6.988, 4.107]], "O": [[10.633, 6.379, 10.689], [7.569, 2.636, 5.323], [6.363, 5.044, 0.742], [2.499, 0.225, 1.652], [4.66, 0.643, 2.991], [1.046, 8.87, 0.287], [2.499, 5.053, 0.134], [1.589, 5.819, 8.765], [10.74, 8.307, 6.179], [9.561, 1.468, 2.295], [3.642, 9.791, 7.011], [10.35, 8.833, 2.57], [0.255, 0.57, 0.222], [5.532, 2.635, 1.509], [0.103, 3.763, 9.756], [3.307, 10.655, 10.014], [9.579, 7.248, 8.358], [7.211, 0.459, 3.304], [5.859, 0.46, 0.379], [3.754, 7.073, 9.87], [2.04, 8.62, 8.813], [7.62, 7.116, 10.615], [3.72, 4.752, 2.864], [5.656, 8.322, 4.739], [8.051, 8.855, 5.692], [7.381, 8.753, 8.158], [1.523, 1.523, 8.79], [10.684, 5.145, 6.563], [5.136, 3.354, 4.345], [6.33, 0.233, 6.024], [3.304, 9.325, 3.383], [5.618, 8.84, 10.543], [5.989, 2.603, 7.504], [2.156, 2.709, 0.842], [4.029, 2.292, 9.991], [9.525, 6.199, 4.183], [9.181, 0.028, 6.496], [5.856, 5.597, 8.959], [7.703, 3.505, 2.653], [10.488, 1.699, 4.896], [5.522, 10.432, 8.436], [3.537, 4.126, 8.377], [3.903, 5.146, 5.935], [9.198, 9.951, 9.42], [8.158, 2.819, 0.086], [7.468, 6.368, 6.519], [6.428, 5.713, 3.991], [7.564, 1.184, 8.998], [4.932, 7.245, 1.862], [1.447, 7.888, 4.177], [2.114, 2.371, 3.404], [2.261, 7.071, 6.44], [3.885, 1.456, 5.315], [1.515, 5.014, 4.226], [1.838, 2.75, 6.335], [9.69, 2.353, 7.51], [4.9, 7.654, 7.563], [7.73, 8.305, 2.732], [8.533, 4.885, 9.095], [8.112, 10.609, 0.745], [1.613, 10.848, 5.678], [0.373, 10.321, 7.895], [0.779, 10.854, 3.233], [10.921, 3.795, 2.043], [1.771, 6.775, 1.787]], "Zr": [[7.72, 7.252, 4.427], [7.077, 10.304, 9.819], [2.785, 0.329, 3.893], [10.491, 5.368, 8.504], [5.842, 1.466, 4.473], [1.665, 6.93, 10.59], [1.346, 10.473, 9.782], [6.037, 9.156, 6.539], [5.541, 6.788, 0.043], [7.851, 1.508, 6.985], [1.385, 8.917, 2.405], [2.177, 3.479, 9.746], [1.713, 9.069, 6.725], [4.026, 1.288, 0.828]]}}, "structure_relaxed_by_dft": {"cubic_cell_side_angstrom": 10.896, "positions_angstrom": {"Hf": [[0.357, 6.485, 5.16], [3.425, 6.011, 7.8], [2.976, 3.517, 4.861], [7.504, 1.537, 1.57], [4.085, 8.972, 8.98], [0.663, 1.562, 1.953], [9.355, 9.126, 7.436], [1.881, 4.597, 2.035], [7.572, 6.641, 8.512], [5.773, 4.395, 2.555], [0.407, 1.352, 6.627]], "La": [[6.159, 4.558, 6.157], [8.949, 4.843, 0.683], [6.08, 3.374, 9.739], [9.73, 1.689, 9.726], [5.735, 9.422, 2.284], [3.898, 1.257, 7.669], [9.539, 3.6, 4.165], [9.369, 8.552, 0.572], [9.391, 10.492, 3.988], [3.703, 6.959, 4.086]], "O": [[10.59, 6.348, 10.673], [7.555, 2.65, 5.298], [6.36, 5.029, 0.712], [2.495, 0.192, 1.644], [4.64, 0.674, 2.972], [1.044, 8.827, 0.29], [2.509, 5.033, 0.156], [1.572, 5.72, 8.763], [10.677, 8.27, 6.126], [9.51, 1.459, 2.27], [3.613, 9.754, 6.968], [10.355, 8.766, 2.604], [0.263, 0.547, 0.236], [5.511, 2.642, 1.503], [0.054, 3.738, 9.784], [3.273, 10.624, 9.951], [9.571, 7.211, 8.324], [7.183, 0.46, 3.299], [5.843, 0.465, 0.381], [3.72, 7.038, 9.83], [2.012, 8.561, 8.764], [7.582, 7.139, 10.573], [3.717, 4.731, 2.872], [5.654, 8.314, 4.695], [8.036, 8.859, 5.673], [7.363, 8.728, 8.132], [1.473, 1.516, 8.75], [10.615, 5.12, 6.512], [5.133, 3.36, 4.321], [6.316, 0.239, 6.017], [3.341, 9.301, 3.344], [5.552, 8.817, 10.523], [5.976, 2.612, 7.47], [2.141, 2.693, 0.839], [3.999, 2.288, 9.957], [9.503, 6.192, 4.146], [9.191, 0.055, 6.47], [5.814, 5.612, 8.903], [7.688, 3.519, 2.631], [10.476, 1.719, 4.858], [5.491, 10.372, 8.401], [3.534, 4.082, 8.344], [3.897, 5.12, 5.918], [9.19, 9.899, 9.403], [8.121, 2.788, 0.072], [7.445, 6.4, 6.495], [6.425, 5.713, 3.977], [7.531, 1.153, 8.956], [4.944, 7.163, 1.876], [1.504, 7.938, 4.256], [2.124, 2.374, 3.371], [2.202, 6.983, 6.452], [3.87, 1.477, 5.299], [1.508, 4.999, 4.201], [1.838, 2.749, 6.315], [9.655, 2.381, 7.485], [4.851, 7.629, 7.514], [7.736, 8.316, 2.722], [8.47, 4.858, 9.048], [8.086, 10.569, 0.744], [1.604, 10.832, 5.65], [0.366, 10.269, 7.836], [0.779, 10.824, 3.224], [10.873, 3.783, 2.049], [1.79, 6.762, 1.822]], "Zr": [[7.716, 7.247, 4.416], [7.047, 10.25, 9.793], [2.775, 0.327, 3.88], [10.431, 5.309, 8.463], [5.823, 1.471, 4.469], [1.648, 6.887, 10.566], [1.319, 10.415, 9.73], [6.005, 9.125, 6.515], [5.511, 6.767, 0.033], [7.831, 1.519, 6.959], [1.411, 8.884, 2.397], [2.147, 3.474, 9.716], [1.695, 9.02, 6.646], [3.998, 1.29, 0.834]]}}, "run_times": ["melt and quench on the learned potential PET-MAD-S 1.6 (with VASP's single points, to correct its pressure), 6 runs (97 to 102 atoms): 5,478 to 17,186 s each on 4 vCPUs (AMD EPYC, Intel Xeon).", "r²SCAN+rVV10 relaxation in VASP, 6 runs (97 to 102 atoms): 430 to 1,574 s each on 16 vCPUs (AMD EPYC, Intel Xeon).", "r²SCAN response to a field in VASP, 4 runs (97 to 102 atoms): 2,473 to 4,144 s each on 16 vCPUs (AMD EPYC).", "r²SCAN+rVV10 force constants in VASP, 4 runs (97 to 102 atoms): 891 to 1,484 s each on 16 vCPUs (AMD EPYC, Intel Xeon).", "r²SCAN+rVV10 elastic constants in VASP, 6 runs (97 to 102 atoms): 1,375 to 2,699 s each on 16 vCPUs (AMD EPYC, Intel Xeon).", "HSE06 levels in VASP, 4 runs (97 to 102 atoms): 294 to 452 s each on 16 vCPUs (AMD EPYC, Intel Xeon).", "r²SCAN optical spectrum in VASP, 4 runs (97 to 102 atoms): 981 to 1,439 s each on 16 vCPUs (AMD EPYC)."]}